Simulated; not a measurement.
{"material": "TaPt₃ on diamond(111)", "family": "contacts to diamond", "design": {"semiconductor": "diamond", "face": "(111)", "contact": "TaPt3", "termination": null}, "name": "TaPt₃ on diamond(111)", "semiconductor": "diamond", "semiconductor_face": "(111)", "contact": "TaPt3", "contact_structure": "relaxed from COD 1523695", "contact_space_group": "P2_1/m", "spin": "none, so any magnetic order is left out", "terminating_element": null, "segregated_element": null, "method": "Periodic cells of alternating semiconductor and contact, each with two interfaces and its own orientation of the contact, which takes the strain. The learned potential PET-MAD chose each cell's endings and arrangement. Our DFT code then relaxed all but the semiconductor's middle in r²SCAN (PAW, 480 eV). A barrier joins r²SCAN's Fermi level to the bulk's HSE06 band edges through the electrostatic potential in that middle, with spin–orbit coupling in the valence edge. It and the interface energy are means of the cell's two interfaces. The interface energy is against the bulk semiconductor and the strained contact, whose strain energy is the learned potential's, at the chemical potentials given, which are in the middle of any range that is left free, and against the pure element for any added atoms. That with no reservoir has each cell at the potentials that favour it least, of those that the two crystals allow. A relaxation has settled once its forces are under 0.12 eV/Å and the next step promises under 0.03 eV, or once they are under 0.35 eV/Å and two steps have gained under 0.03 eV.", "check_against_measurements": {"summary": "This method failed its comparison with measurements on such contacts. Against published hole barriers of 38 contacts on bare or terminated diamond, it was 0.62 eV off (root mean square), and 0.31 eV too high on average. The difference between two contacts or terminations was 0.66 eV off, which ties with the 0.67 eV of predicting none. Compounds and interface energies are unchecked. That comparison came before terminated faces were made to keep their order, and a rerun of most of those cases was no better. The calculated gap is 5.30 eV, against a measured 5.47 (as quoted by Baumann and Nemanich, Journal of Applied Physics 83, 2072, 1998). So these values are this method's, and aren't known to be a real contact's.", "properties": {}}, "notes": ["every interface is clean and at 0 K; the search lets the outer 3 to 4 Å of each crystal mix, which for a reactive metal can take up most or all of the contact, as that may be only 11 Å thick", "the search is short and can miss the lowest arrangement, and the barriers have no image lowering or band bending", "the k-mesh is shifted to leave out the zone's centre, so states at a band's very edge aren't sampled; a negative barrier means that the Fermi level lies in the band, and its size is rough", "VASP supplied the band edges' small steps from the k-mesh to the true extrema, and the spin–orbit shift"], "electron_barrier_eV": 4.22, "hole_barrier_eV": 1.08, "hse06_band_gap_eV": 5.3, "interface_energy_J_per_m2": 4.04, "interface_energy_with_no_reservoir_J_per_m2": 4.04, "values_are": "means over the cells", "cells_without_a_result": 0, "barrier_standard_error_eV": 0.07, "barrier_standard_error_is": "from the 0.14 eV by which such a contact's cells usually scatter", "chemical_potentials_against_the_elements_eV": {"C": 0.0, "Ta": -1.54, "Pt": -0.51}, "cells": [{"contact_face": "(001)", "contact_strains_percent": [6.8, -5.6], "area_angstrom2": 54.9, "formula": "C180Pt36Ta12", "electron_barrier_eV": 4.21, "hole_barrier_eV": 1.08, "interface_energy_J_per_m2": 3.74, "k_mesh": [6, 4, 1], "largest_force_eV_per_angstrom": 0.203, "relaxation_settled": true, "thickest_mixed_layer_angstrom": 0.0, "contact_atoms": 48, "contact_atoms_over_3.6_angstrom_from_the_semiconductors": 32, "structure_from_the_learned_potential": {"lattice_angstrom": [[-5.035, 0.0, 0.0], [-1.259, -10.902, 0.0], [-0.739, -3.595, 32.498]], "species": ["Pt", "Ta", "Ta", "Pt", "Pt", "Pt", "Pt", "Pt", "Pt", "Pt", "Pt", "Pt", "Pt", "Pt", "Ta", "Ta", "C", "C", "C", "C", "C", "C", "C", "C", "C", "C", "C", "C", "C", "C", "C", "C", "C", "C", "C", "C", "C", "C", "C", "C", "C", "C", "C", "C", "C", "C", "C", "C", "C", "C", "C", "C", "C", "C", "C", "C", "C", "C", "C", "C", "C", "C", "C", "C", "C", "C", "C", "C", "C", "C", "C", "C", "C", "C", "C", "C", "C", "C", "C", "C", "C", "C", "C", "C", "C", "C", "C", "C", "C", "C", "C", "C", "C", "C", "C", "C", "C", "C", "C", "C", "C", "C", "C", "C", "C", "C", "C", "C", "C", "C", "C", "C", "C", "C", "C", "C", "C", "C", "C", "C", "C", "C", "C", "C", "C", "C", "C", "C", "C", "C", "C", "C", "C", "C", "C", "C", "C", "C", "C", "C", "C", "C", "C", "C", "C", "C", "C", "C", "C", "C", "C", "C", "C", "C", "C", "C", "C", "C", "C", "C", "C", "C", "C", "C", "C", "C", "C", "C", "C", "C", "C", "C", "C", "C", "C", "C", "C", "C", "C", "C", "C", "C", "C", "C", "C", "C", "C", "C", "C", "C", "C", "C", "C", "C", "C", "C", "Ta", "Ta", "Pt", "Pt", "Pt", "Pt", "Pt", "Pt", "Pt", "Pt", "Pt", "Pt", "Pt", "Ta", "Ta", "Pt", "Pt", "Pt", "Ta", "Ta", "Pt", "Pt", "Pt", "Pt", "Pt", "Pt", "Pt", "Pt", "Ta", "Ta", "Pt", "Pt"], "cartesian_positions_angstrom": [[-2.895, -8.868, -12.885], [-5.272, -7.545, -12.848], [-4.659, -2.091, -12.841], [-4.98, -4.747, -12.88], [-1.886, -0.651, -12.841], [-2.378, -3.408, -12.812], [-5.584, -10.266, -12.788], [-2.56, -6.134, -12.763], [-0.803, -6.073, -10.619], [-1.186, -8.738, -10.598], [-3.606, -7.53, -10.613], [-0.218, -0.837, -10.57], [-0.889, -3.54, -10.549], [-2.782, -1.78, -10.506], [-3.788, -10.113, -10.369], [-3.407, -4.764, -10.347], [-1.265, -8.028, -8.494], [-5.068, -5.822, -8.484], [-3.777, -7.979, -8.484], [-2.529, -5.783, -8.475], [-5.04, -1.425, -8.463], [-5.014, -10.186, -8.459], [-1.232, -3.623, -8.463], [-2.543, -10.188, -8.461], [-3.756, -3.639, -8.451], [-2.541, -1.468, -8.426], [-2.515, -7.257, -8.028], [-1.261, -9.467, -8.006], [-5.047, -7.28, -8.017], [-5.021, -2.894, -8.006], [-3.787, -5.092, -7.986], [-3.777, -9.44, -7.982], [-1.266, -5.077, -7.98], [-1.268, -0.73, -7.974], [-3.781, -0.722, -7.966], [-2.507, -2.912, -7.967], [-2.52, -7.264, -6.43], [-1.267, -9.457, -6.423], [-5.042, -7.272, -6.429], [-5.028, -2.904, -6.42], [-1.254, -5.085, -6.417], [-3.773, -9.442, -6.405], [-2.507, -2.91, -6.406], [-1.268, -0.728, -6.41], [-3.78, -0.727, -6.406], [-3.786, -5.089, -6.408], [-2.515, -8.718, -5.916], [-1.262, -6.542, -5.915], [-5.04, -4.358, -5.912], [-3.783, -6.546, -5.923], [-5.043, -8.727, -5.919], [-2.516, -4.366, -5.909], [-3.774, -2.183, -5.905], [-1.253, -2.181, -5.902], [-3.781, -10.898, -5.907], [-5.041, -0.002, -5.907], [-2.516, -8.725, -4.37], [-1.259, -6.545, -4.367], [-5.032, -4.362, -4.369], [-3.775, -2.178, -4.358], [-2.518, -4.366, -4.362], [-1.26, -2.174, -4.362], [-3.775, -6.548, -4.369], [-5.035, -8.721, -4.37], [-0.0, 0.003, -4.362], [-2.519, 0.01, -4.369], [-5.039, -1.452, -3.847], [-2.517, -1.443, -3.85], [-5.034, -10.171, -3.851], [-1.26, -7.996, -3.854], [-2.519, -10.175, -3.849], [-3.773, -8.002, -3.855], [-5.037, -5.814, -3.853], [-2.513, -5.818, -3.852], [-3.777, -3.633, -3.852], [-1.256, -3.63, -3.854], [-5.036, -1.454, -2.313], [-2.518, -1.454, -2.313], [-5.036, -10.175, -2.313], [-1.259, -7.995, -2.313], [-2.518, -10.175, -2.313], [-3.777, -7.995, -2.313], [-5.036, -5.814, -2.313], [-2.518, -5.814, -2.313], [-3.777, -3.634, -2.313], [-1.259, -3.634, -2.313], [-3.777, -0.727, -1.799], [-1.259, -0.727, -1.799], [-3.777, -9.448, -1.799], [-5.036, -7.268, -1.799], [-1.259, -9.448, -1.799], [-2.518, -7.268, -1.799], [-3.777, -5.088, -1.799], [-1.259, -5.088, -1.799], [-2.518, -2.907, -1.799], [-5.036, -2.907, -1.799], [-3.777, -0.727, -0.257], [-1.259, -0.727, -0.257], [-3.777, -9.448, -0.257], [-5.036, -7.268, -0.257], [-1.259, -9.448, -0.257], [-2.518, -7.268, -0.257], [-3.777, -5.088, -0.257], [-1.259, -5.088, -0.257], [-2.518, -2.907, -0.257], [-5.036, -2.907, -0.257], [-3.777, -10.902, 0.257], [-1.259, -10.902, 0.257], [-2.518, -8.722, 0.257], [-3.777, -6.541, 0.257], [-5.036, -8.722, 0.257], [-1.259, -6.541, 0.257], [-2.518, -4.361, 0.257], [-5.036, -4.361, 0.257], [-1.259, -2.18, 0.257], [-3.777, -2.18, 0.257], [-3.777, -10.902, 1.799], [-1.259, -10.902, 1.799], [-2.518, -8.722, 1.799], [-3.777, -6.541, 1.799], [-5.036, -8.722, 1.799], [-1.259, -6.541, 1.799], [-2.518, -4.361, 1.799], [-5.036, -4.361, 1.799], [-1.259, -2.18, 1.799], [-3.777, -2.18, 1.799], [-2.518, -10.175, 2.313], [-5.036, -10.175, 2.313], [-1.259, -7.995, 2.313], [-2.518, -5.814, 2.313], [-3.777, -7.995, 2.313], [-5.036, -5.814, 2.313], [-1.259, -3.634, 2.313], [-3.777, -3.634, 2.313], [-5.036, -1.454, 2.313], [-2.518, -1.454, 2.313], [-2.516, -10.18, 3.855], [-5.034, -10.174, 3.855], [-1.26, -7.994, 3.853], [-2.518, -5.811, 3.852], [-3.778, -7.992, 3.855], [-5.032, -5.813, 3.853], [-1.259, -3.632, 3.848], [-3.779, -3.631, 3.849], [-5.03, -1.457, 3.852], [-2.52, -1.461, 3.848], [-2.519, -2.91, 4.363], [-3.775, -5.086, 4.37], [-3.773, -9.443, 4.366], [-3.772, -0.725, 4.362], [-5.039, -2.908, 4.365], [-1.256, -5.088, 4.362], [-1.259, -0.737, 4.361], [-5.037, -7.268, 4.367], [-2.517, -7.266, 4.362], [-1.259, -9.446, 4.368], [-2.525, -2.908, 5.9], [-3.774, -5.088, 5.912], [-1.257, -5.092, 5.906], [-5.04, -2.91, 5.904], [-3.778, -0.726, 5.907], [-1.256, -0.733, 5.909], [-5.04, -7.269, 5.916], [-3.77, -9.435, 5.918], [-2.51, -7.268, 5.909], [-1.26, -9.452, 5.916], [-2.513, -4.36, 6.403], [-3.767, -10.894, 6.398], [-5.032, -4.359, 6.41], [-3.774, -6.55, 6.403], [-3.787, -2.178, 6.406], [-0.0, -0.007, 6.416], [-1.268, -2.191, 6.418], [-2.508, -8.714, 6.43], [-1.258, -6.539, 6.428], [-5.041, -8.724, 6.436], [-2.505, -4.364, 7.963], [-3.787, -2.174, 7.967], [-5.01, -4.355, 7.977], [-5.038, -0.015, 7.982], [-3.769, -6.545, 7.982], [-2.522, 0.003, 7.983], [-1.281, -2.195, 8.008], [-2.506, -8.713, 8.014], [-1.254, -6.525, 8.012], [-5.036, -8.725, 8.036], [-3.74, -3.616, 8.431], [-2.535, -5.8, 8.461], [-2.543, -1.447, 8.454], [-5.007, -5.802, 8.461], [-1.245, -3.666, 8.463], [-5.066, -1.472, 8.464], [-5.035, -10.203, 8.474], [-3.771, -8.008, 8.477], [-2.499, -10.171, 8.483], [-1.26, -7.964, 8.494], [-2.903, -0.328, 10.352], [-3.75, -5.86, 10.383], [-3.511, -3.288, 10.512], [-0.386, -1.551, 10.552], [-1.042, -4.26, 10.578], [-3.95, -8.442, 10.601], [-1.332, -7.257, 10.602], [-1.734, -9.919, 10.62], [-5.0, -9.854, 12.757], [-1.974, -5.728, 12.792], [-3.924, -1.677, 12.814], [-4.407, -4.436, 12.842], [-1.328, -0.344, 12.877], [-1.643, -3.0, 12.848], [-2.291, -8.445, 12.85], [-4.664, -7.123, 12.889], [-2.655, -4.262, 15.078], [-3.312, -9.721, 15.071], [-5.392, -5.662, 15.113], [-4.738, -0.215, 15.126], [-3.006, -6.97, 15.113], [-2.39, -1.532, 15.152], [-5.116, -2.967, 15.11], [-5.778, -8.456, 15.128], [-1.925, -5.715, 17.391], [-1.265, -0.226, 17.37], [-4.653, -7.155, 17.348], [-4.036, -1.715, 17.388], [-1.642, -3.016, 17.391], [-2.302, -8.464, 17.372], [-4.384, -4.424, 17.426], [-4.987, -9.866, 17.426]]}, "structure_relaxed_in_r2scan": {"lattice_angstrom": [[-5.035, 0.0, 0.0], [-1.259, -10.902, 0.0], [-0.852, -3.545, 32.462]], "species": ["Pt", "Ta", "Ta", "Pt", "Pt", "Pt", "Pt", "Pt", "Pt", "Pt", "Pt", "Pt", "Pt", "Pt", "Ta", "Ta", "C", "C", "C", "C", "C", "C", "C", "C", "C", "C", "C", "C", "C", "C", "C", "C", "C", "C", "C", "C", "C", "C", "C", "C", "C", "C", "C", "C", "C", "C", "C", "C", "C", "C", "C", "C", "C", "C", "C", "C", "C", "C", "C", "C", "C", "C", "C", "C", "C", "C", "C", "C", "C", "C", "C", "C", "C", "C", "C", "C", "C", "C", "C", "C", "C", "C", "C", "C", "C", "C", "C", "C", "C", "C", "C", "C", "C", "C", "C", "C", "C", "C", "C", "C", "C", "C", "C", "C", "C", "C", "C", "C", "C", "C", "C", "C", "C", "C", "C", "C", "C", "C", "C", "C", "C", "C", "C", "C", "C", "C", "C", "C", "C", "C", "C", "C", "C", "C", "C", "C", "C", "C", "C", "C", "C", "C", "C", "C", "C", "C", "C", "C", "C", "C", "C", "C", "C", "C", "C", "C", "C", "C", "C", "C", "C", "C", "C", "C", "C", "C", "C", "C", "C", "C", "C", "C", "C", "C", "C", "C", "C", "C", "C", "C", "C", "C", "C", "C", "C", "C", "C", "C", "C", "C", "C", "C", "C", "C", "C", "C", "Ta", "Ta", "Pt", "Pt", "Pt", "Pt", "Pt", "Pt", "Pt", "Pt", "Pt", "Pt", "Pt", "Ta", "Ta", "Pt", "Pt", "Pt", "Ta", "Ta", "Pt", "Pt", "Pt", "Pt", "Pt", "Pt", "Pt", "Pt", "Ta", "Ta", "Pt", "Pt"], "cartesian_positions_angstrom": [[-2.825, -8.888, -12.872], [-5.219, -7.603, -12.812], [-4.649, -2.15, -12.851], [-4.915, -4.79, -12.861], [-1.826, -0.639, -12.835], [-2.336, -3.415, -12.824], [-5.533, -10.309, -12.786], [-2.467, -6.138, -12.744], [-0.728, -6.098, -10.6], [-1.12, -8.781, -10.546], [-3.527, -7.574, -10.587], [-0.186, -0.881, -10.566], [-0.882, -3.569, -10.575], [-2.764, -1.785, -10.521], [-3.7, -10.15, -10.405], [-3.396, -4.778, -10.388], [-1.254, -8.033, -8.497], [-5.075, -5.836, -8.486], [-3.771, -7.976, -8.474], [-2.528, -5.791, -8.48], [-5.035, -1.423, -8.478], [-5.016, -10.174, -8.454], [-1.218, -3.618, -8.478], [-2.54, -10.191, -8.46], [-3.74, -3.636, -8.473], [-2.541, -1.469, -8.447], [-2.509, -7.263, -8.026], [-1.265, -9.467, -7.993], [-5.041, -7.283, -8.007], [-5.005, -2.895, -8.012], [-3.794, -5.097, -7.996], [-3.778, -9.432, -7.987], [-1.264, -5.075, -7.985], [-1.274, -0.734, -7.973], [-3.775, -0.719, -7.97], [-2.496, -2.914, -7.973], [-2.506, -7.269, -6.441], [-1.262, -9.458, -6.423], [-5.039, -7.278, -6.434], [-5.017, -2.893, -6.429], [-1.258, -5.082, -6.425], [-3.78, -9.443, -6.405], [-2.502, -2.91, -6.414], [-1.257, -0.73, -6.412], [-3.773, -0.723, -6.41], [-3.784, -5.093, -6.413], [-2.517, -8.721, -5.92], [-1.255, -6.539, -5.924], [-5.034, -4.354, -5.918], [-3.775, -6.552, -5.928], [-5.039, -8.725, -5.914], [-2.516, -4.363, -5.916], [-3.763, -2.177, -5.91], [-1.248, -2.179, -5.905], [-3.772, -10.902, -5.907], [-5.032, -0.001, -5.906], [-2.514, -8.72, -4.37], [-1.254, -6.54, -4.376], [-5.035, -4.359, -4.368], [-3.773, -2.184, -4.368], [-2.52, -4.362, -4.371], [-1.256, -2.184, -4.363], [-3.771, -6.545, -4.374], [-5.037, -8.724, -4.367], [-0.004, -0.002, -4.365], [-2.518, 0.001, -4.362], [-5.032, -1.456, -3.853], [-2.518, -1.457, -3.854], [-5.039, -10.177, -3.853], [-1.257, -7.992, -3.856], [-2.518, -10.174, -3.853], [-3.776, -7.998, -3.859], [-5.029, -5.816, -3.86], [-2.514, -5.814, -3.858], [-3.775, -3.636, -3.854], [-1.26, -3.638, -3.854], [-5.036, -1.454, -2.313], [-2.518, -1.454, -2.313], [-5.036, -10.175, -2.313], [-1.259, -7.995, -2.313], [-2.518, -10.175, -2.313], [-3.777, -7.995, -2.313], [-5.036, -5.814, -2.313], [-2.518, -5.814, -2.313], [-3.777, -3.634, -2.313], [-1.259, -3.634, -2.313], [-3.777, -0.727, -1.799], [-1.259, -0.727, -1.799], [-3.777, -9.448, -1.799], [-5.036, -7.268, -1.799], [-1.259, -9.448, -1.799], [-2.518, -7.268, -1.799], [-3.777, -5.088, -1.799], [-1.259, -5.088, -1.799], [-2.518, -2.907, -1.799], [-5.036, -2.907, -1.799], [-3.777, -0.727, -0.257], [-1.259, -0.727, -0.257], [-3.777, -9.448, -0.257], [-5.036, -7.268, -0.257], [-1.259, -9.448, -0.257], [-2.518, -7.268, -0.257], [-3.777, -5.088, -0.257], [-1.259, -5.088, -0.257], [-2.518, -2.907, -0.257], [-5.036, -2.907, -0.257], [-3.777, -10.902, 0.257], [-1.259, -10.902, 0.257], [-2.518, -8.722, 0.257], [-3.777, -6.541, 0.257], [-5.036, -8.722, 0.257], [-1.259, -6.541, 0.257], [-2.518, -4.361, 0.257], [-5.036, -4.361, 0.257], [-1.259, -2.18, 0.257], [-3.777, -2.18, 0.257], [-3.777, -10.902, 1.799], [-1.259, -10.902, 1.799], [-2.518, -8.722, 1.799], [-3.777, -6.541, 1.799], [-5.036, -8.722, 1.799], [-1.259, -6.541, 1.799], [-2.518, -4.361, 1.799], [-5.036, -4.361, 1.799], [-1.259, -2.18, 1.799], [-3.777, -2.18, 1.799], [-2.518, -10.175, 2.313], [-5.036, -10.175, 2.313], [-1.259, -7.995, 2.313], [-2.518, -5.814, 2.313], [-3.777, -7.995, 2.313], [-5.036, -5.814, 2.313], [-1.259, -3.634, 2.313], [-3.777, -3.634, 2.313], [-5.036, -1.454, 2.313], [-2.518, -1.454, 2.313], [-2.519, -10.175, 3.86], [-5.037, -10.174, 3.858], [-1.259, -7.994, 3.856], [-2.518, -5.815, 3.852], [-3.78, -7.996, 3.858], [-5.038, -5.816, 3.854], [-1.26, -3.633, 3.852], [-3.777, -3.635, 3.853], [-5.036, -1.456, 3.856], [-2.518, -1.452, 3.854], [-2.521, -2.906, 4.364], [-3.777, -5.091, 4.362], [-3.778, -9.448, 4.377], [-3.775, -0.725, 4.369], [-5.037, -2.909, 4.366], [-1.26, -5.086, 4.362], [-1.259, -0.729, 4.368], [-5.037, -7.269, 4.369], [-2.518, -7.268, 4.366], [-1.26, -9.446, 4.373], [-2.526, -2.907, 5.908], [-3.778, -5.09, 5.907], [-1.256, -5.08, 5.903], [-5.048, -2.908, 5.908], [-3.777, -0.726, 5.915], [-1.257, -0.732, 5.917], [-5.043, -7.269, 5.917], [-3.777, -9.442, 5.931], [-2.513, -7.265, 5.915], [-1.26, -9.449, 5.922], [-2.519, -4.363, 6.41], [-3.766, -10.9, 6.414], [-5.03, -4.356, 6.413], [-3.78, -6.55, 6.402], [-3.792, -2.18, 6.414], [0.0, -0.005, 6.428], [-1.274, -2.189, 6.43], [-2.514, -8.714, 6.436], [-1.256, -6.525, 6.421], [-5.044, -8.72, 6.437], [-2.515, -4.37, 7.972], [-3.799, -2.168, 7.972], [-5.014, -4.356, 7.973], [-5.026, -0.013, 7.987], [-3.777, -6.558, 7.985], [-2.497, 0.01, 7.997], [-1.288, -2.194, 8.013], [-2.513, -8.709, 8.01], [-1.252, -6.522, 7.992], [-5.043, -8.729, 8.022], [-3.749, -3.614, 8.444], [-2.537, -5.818, 8.453], [-2.552, -1.452, 8.472], [-5.014, -5.799, 8.461], [-1.253, -3.667, 8.477], [-5.078, -1.47, 8.479], [-5.022, -10.198, 8.481], [-3.783, -8.012, 8.474], [-2.475, -10.156, 8.488], [-1.262, -7.956, 8.494], [-2.895, -0.309, 10.388], [-3.85, -5.841, 10.404], [-3.528, -3.304, 10.519], [-0.373, -1.519, 10.575], [-1.071, -4.208, 10.566], [-4.022, -8.417, 10.588], [-1.394, -7.21, 10.545], [-1.786, -9.892, 10.6], [-5.082, -9.854, 12.744], [-2.016, -5.683, 12.786], [-3.954, -1.673, 12.823], [-4.464, -4.45, 12.834], [-1.375, -0.299, 12.861], [-1.642, -2.939, 12.851], [-2.33, -8.389, 12.813], [-4.723, -7.102, 12.872], [-2.699, -4.195, 15.054], [-3.364, -9.662, 15.04], [-5.474, -5.664, 15.1], [-4.809, -0.209, 15.124], [-3.064, -6.918, 15.09], [-2.432, -1.474, 15.145], [-5.172, -2.955, 15.106], [-5.849, -8.445, 15.109], [-1.969, -5.679, 17.356], [-1.291, -0.189, 17.353], [-4.708, -7.161, 17.317], [-4.076, -1.716, 17.372], [-1.666, -2.97, 17.362], [-2.332, -8.425, 17.338], [-4.442, -4.439, 17.408], [-5.036, -9.874, 17.422]]}}, {"contact_face": "(011)", "contact_strains_percent": [4.8, -0.1], "area_angstrom2": 54.9, "formula": "C200Pt42Ta14", "electron_barrier_eV": 4.2, "hole_barrier_eV": 1.1, "interface_energy_J_per_m2": 4.26, "k_mesh": [6, 4, 1], "largest_force_eV_per_angstrom": 0.242, "relaxation_settled": true, "thickest_mixed_layer_angstrom": 0.0, "contact_atoms": 56, "contact_atoms_over_3.6_angstrom_from_the_semiconductors": 40, "structure_from_the_learned_potential": {"lattice_angstrom": [[-5.035, 0.0, 0.0], [-1.259, -10.902, 0.0], [0.917, -4.392, 37.402]], "species": ["Pt", "Ta", "Pt", "Pt", "Pt", "Ta", "Pt", "Pt", "Pt", "Pt", "Ta", "Pt", "C", "C", "C", "C", "C", "C", "C", "C", "C", "C", "C", "C", "C", "C", "C", "C", "C", "C", "C", "C", "C", "C", "C", "C", "C", "C", "C", "C", "C", "C", "C", "C", "C", "C", "C", "C", "C", "C", "C", "C", "C", "C", "C", "C", "C", "C", "C", "C", "C", "C", "C", "C", "C", "C", "C", "C", "C", "C", "C", "C", "C", "C", "C", "C", "C", "C", "C", "C", "C", "C", "C", "C", "C", "C", "C", "C", "C", "C", "C", "C", "C", "C", "C", "C", "C", "C", "C", "C", "C", "C", "C", "C", "C", "C", "C", "C", "C", "C", "C", "C", "C", "C", "C", "C", "C", "C", "C", "C", "C", "C", "C", "C", "C", "C", "C", "C", "C", "C", "C", "C", "C", "C", "C", "C", "C", "C", "C", "C", "C", "C", "C", "C", "C", "C", "C", "C", "C", "C", "C", "C", "C", "C", "C", "C", "C", "C", "C", "C", "C", "C", "C", "C", "C", "C", "C", "C", "C", "C", "C", "C", "C", "C", "C", "C", "C", "C", "C", "C", "C", "C", "C", "C", "C", "C", "C", "C", "C", "C", "C", "C", "C", "C", "C", "C", "C", "C", "C", "C", "C", "C", "C", "C", "C", "C", "C", "C", "C", "C", "C", "C", "Pt", "Ta", "Pt", "Pt", "Pt", "Pt", "Ta", "Pt", "Pt", "Pt", "Ta", "Pt", "Ta", "Pt", "Pt", "Pt", "Ta", "Pt", "Pt", "Pt", "Pt", "Pt", "Pt", "Ta", "Pt", "Pt", "Pt", "Ta", "Ta", "Pt", "Pt", "Pt", "Ta", "Pt", "Pt", "Pt", "Pt", "Pt", "Pt", "Ta", "Pt", "Pt", "Pt", "Ta"], "cartesian_positions_angstrom": [[-3.605, -8.497, -12.6], [-3.25, -0.177, -12.451], [-3.868, -3.27, -12.373], [-2.722, -5.81, -12.442], [-5.367, -6.726, -11.374], [-1.176, -4.008, -10.947], [-5.027, -1.54, -10.619], [-2.585, -10.115, -10.603], [-5.126, -9.447, -10.523], [-2.502, -1.781, -10.542], [-2.606, -7.525, -10.267], [-3.826, -4.891, -10.177], [-1.258, -3.651, -8.561], [-5.032, -1.453, -8.516], [-5.048, -10.138, -8.49], [-2.52, -1.462, -8.496], [-2.533, -10.174, -8.492], [-1.284, -7.976, -8.465], [-3.764, -7.984, -8.442], [-2.526, -5.811, -8.425], [-4.996, -5.786, -8.418], [-3.778, -3.684, -8.409], [-3.779, -0.715, -8.05], [-5.042, -2.922, -8.035], [-5.032, -7.258, -8.044], [-1.246, -5.075, -8.034], [-2.512, -2.928, -8.023], [-1.262, -0.729, -8.021], [-1.275, -9.436, -7.991], [-3.78, -9.439, -7.984], [-2.523, -7.258, -7.934], [-3.768, -5.095, -7.843], [-5.037, -2.911, -6.436], [-3.781, -0.721, -6.452], [-2.515, -2.918, -6.434], [-1.259, -0.732, -6.445], [-5.035, -7.256, -6.427], [-1.267, -9.445, -6.426], [-3.782, -9.451, -6.423], [-1.252, -5.09, -6.421], [-2.519, -7.26, -6.377], [-3.772, -5.097, -6.342], [-3.776, -2.176, -5.932], [-3.777, -10.907, -5.929], [-1.26, -2.18, -5.933], [-0.005, 0.001, -5.93], [-5.04, -8.718, -5.92], [-2.523, -8.722, -5.909], [-1.255, -6.539, -5.9], [-5.04, -4.36, -5.902], [-2.506, -4.364, -5.895], [-3.779, -6.549, -5.877], [-2.524, -0.0, -4.371], [-3.774, -2.177, -4.372], [-1.26, -2.182, -4.375], [-5.037, -0.004, -4.372], [-5.038, -8.716, -4.365], [-2.52, -8.723, -4.358], [-1.257, -6.54, -4.354], [-5.035, -4.36, -4.362], [-2.508, -4.362, -4.357], [-3.776, -6.546, -4.348], [-5.037, -1.457, -3.861], [-2.516, -1.453, -3.86], [-5.042, -10.174, -3.862], [-1.258, -7.996, -3.847], [-2.519, -10.182, -3.858], [-3.781, -7.997, -3.843], [-5.035, -5.816, -3.838], [-2.515, -5.815, -3.841], [-3.772, -3.629, -3.852], [-1.255, -3.632, -3.846], [-5.036, -1.454, -2.313], [-2.518, -1.454, -2.313], [-5.036, -10.175, -2.313], [-1.259, -7.995, -2.313], [-2.518, -10.175, -2.313], [-3.777, -7.995, -2.313], [-5.036, -5.814, -2.313], [-2.518, -5.814, -2.313], [-3.777, -3.634, -2.313], [-1.259, -3.634, -2.313], [-3.777, -0.727, -1.799], [-1.259, -0.727, -1.799], [-3.777, -9.448, -1.799], [-5.036, -7.268, -1.799], [-1.259, -9.448, -1.799], [-2.518, -7.268, -1.799], [-3.777, -5.088, -1.799], [-1.259, -5.088, -1.799], [-2.518, -2.907, -1.799], [-5.036, -2.907, -1.799], [-3.777, -0.727, -0.257], [-1.259, -0.727, -0.257], [-3.777, -9.448, -0.257], [-5.036, -7.268, -0.257], [-1.259, -9.448, -0.257], [-2.518, -7.268, -0.257], [-3.777, -5.088, -0.257], [-1.259, -5.088, -0.257], [-2.518, -2.907, -0.257], [-5.036, -2.907, -0.257], [-3.777, -10.902, 0.257], [-1.259, -10.902, 0.257], [-2.518, -8.722, 0.257], [-3.777, -6.541, 0.257], [-5.036, -8.722, 0.257], [-1.259, -6.541, 0.257], [-2.518, -4.361, 0.257], [-5.036, -4.361, 0.257], [-1.259, -2.18, 0.257], [-3.777, -2.18, 0.257], [-3.777, -10.902, 1.799], [-1.259, -10.902, 1.799], [-2.518, -8.722, 1.799], [-3.777, -6.541, 1.799], [-5.036, -8.722, 1.799], [-1.259, -6.541, 1.799], [-2.518, -4.361, 1.799], [-5.036, -4.361, 1.799], [-1.259, -2.18, 1.799], [-3.777, -2.18, 1.799], [-2.518, -10.175, 2.313], [-5.036, -10.175, 2.313], [-1.259, -7.995, 2.313], [-2.518, -5.814, 2.313], [-3.777, -7.995, 2.313], [-5.036, -5.814, 2.313], [-1.259, -3.634, 2.313], [-3.777, -3.634, 2.313], [-5.036, -1.454, 2.313], [-2.518, -1.454, 2.313], [-2.518, -10.178, 3.848], [-5.033, -10.174, 3.843], [-1.258, -7.991, 3.85], [-2.518, -5.809, 3.857], [-3.775, -7.994, 3.856], [-5.032, -5.814, 3.854], [-1.254, -3.641, 3.85], [-3.776, -3.632, 3.851], [-5.034, -1.457, 3.85], [-2.515, -1.458, 3.843], [-3.772, -0.725, 4.355], [-2.513, -2.912, 4.357], [-1.257, -9.448, 4.352], [-3.776, -9.45, 4.351], [-1.26, -0.729, 4.356], [-5.036, -7.267, 4.367], [-1.255, -5.091, 4.369], [-5.037, -2.91, 4.366], [-2.515, -7.263, 4.366], [-3.778, -5.082, 4.37], [-3.772, -0.73, 5.895], [-2.517, -2.911, 5.896], [-1.255, -9.447, 5.894], [-1.262, -0.73, 5.891], [-3.775, -9.45, 5.891], [-5.032, -2.912, 5.906], [-5.03, -7.272, 5.913], [-2.517, -7.268, 5.918], [-1.254, -5.094, 5.915], [-3.774, -5.091, 5.921], [-5.034, 0.001, 6.399], [-2.517, -0.002, 6.409], [-1.261, -2.187, 6.402], [-2.518, -8.727, 6.414], [-5.029, -8.727, 6.414], [-3.772, -2.189, 6.406], [-1.251, -6.542, 6.427], [-3.78, -6.542, 6.434], [-2.511, -4.361, 6.424], [-5.037, -4.36, 6.432], [-6.288, -10.9, 7.93], [-1.264, -2.199, 7.938], [-2.517, -0.012, 7.953], [-2.512, -8.718, 7.955], [-3.771, -2.196, 7.943], [-5.028, -8.722, 7.96], [-3.777, -6.537, 7.98], [-1.254, -6.54, 7.976], [-2.515, -4.367, 7.978], [-5.03, -4.364, 7.986], [-5.038, -1.457, 8.387], [-2.515, -10.179, 8.425], [-5.028, -10.18, 8.465], [-2.519, -1.467, 8.458], [-1.25, -7.994, 8.47], [-3.769, -7.992, 8.469], [-1.259, -3.642, 8.481], [-2.518, -5.818, 8.499], [-3.77, -3.642, 8.486], [-5.033, -5.816, 8.503], [-5.04, -1.449, 9.889], [-2.505, -10.188, 9.986], [-1.247, -8.016, 10.036], [-3.755, -8.019, 10.036], [-2.51, -5.815, 10.078], [-1.259, -3.616, 10.07], [-2.523, -1.465, 10.074], [-5.036, -10.192, 10.082], [-3.766, -3.618, 10.085], [-5.024, -5.829, 10.103], [-5.032, -2.859, 10.45], [-3.813, -0.761, 10.456], [-1.244, -0.733, 10.466], [-1.263, -9.472, 10.494], [-3.75, -9.479, 10.509], [-2.498, -7.276, 10.54], [-1.249, -5.082, 10.547], [-5.012, -7.309, 10.543], [-3.774, -5.087, 10.567], [-2.513, -2.892, 10.604], [-4.976, -1.665, 12.228], [-2.422, -9.928, 12.318], [-1.266, -4.77, 12.596], [-4.938, -8.011, 12.578], [-2.446, -7.335, 12.652], [-3.777, -5.011, 12.672], [-2.592, -2.543, 12.99], [-4.699, -10.731, 13.428], [-1.051, -0.743, 14.492], [-4.941, -3.285, 14.425], [-5.554, -6.376, 14.507], [-1.426, -8.961, 14.649], [-3.885, -9.683, 15.7], [-3.105, -7.01, 15.529], [-3.368, -1.523, 15.705], [-2.31, -4.304, 15.366], [-0.833, -2.309, 16.811], [-4.82, -4.975, 16.715], [-1.301, -10.449, 16.891], [-5.529, -7.674, 16.891], [-2.536, -0.266, 17.979], [-2.986, -8.409, 17.987], [-3.238, -3.026, 17.953], [-2.289, -5.658, 17.864], [-4.712, -6.428, 19.131], [-0.764, -3.787, 19.104], [-4.997, -1.034, 19.157], [-5.49, -9.154, 19.18], [-2.403, -1.788, 20.273], [-2.89, -9.909, 20.298], [-3.181, -4.519, 20.318], [-2.094, -7.154, 20.352], [-0.568, -5.284, 21.591], [-4.654, -7.921, 21.501], [-4.903, -2.535, 21.466], [-5.36, -10.676, 21.476], [-2.363, -3.273, 22.558], [-1.555, -0.499, 22.562], [-3.07, -5.971, 22.74], [-2.027, -8.634, 22.644], [-4.522, -9.426, 23.748], [-5.584, -6.641, 24.092], [-4.781, -3.936, 23.923], [-4.006, -1.258, 23.753]]}, "structure_relaxed_in_r2scan": {"lattice_angstrom": [[-5.035, 0.0, 0.0], [-1.259, -10.902, 0.0], [0.847, -4.344, 37.37]], "species": ["Pt", "Ta", "Pt", "Pt", "Pt", "Ta", "Pt", "Pt", "Pt", "Pt", "Ta", "Pt", "C", "C", "C", "C", "C", "C", "C", "C", "C", "C", "C", "C", "C", "C", "C", "C", "C", "C", "C", "C", "C", "C", "C", "C", "C", "C", "C", "C", "C", "C", "C", "C", "C", "C", "C", "C", "C", "C", "C", "C", "C", "C", "C", "C", "C", "C", "C", "C", "C", "C", "C", "C", "C", "C", "C", "C", "C", "C", "C", "C", "C", "C", "C", "C", "C", "C", "C", "C", "C", "C", "C", "C", "C", "C", "C", "C", "C", "C", "C", "C", "C", "C", "C", "C", "C", "C", "C", "C", "C", "C", "C", "C", "C", "C", "C", "C", "C", "C", "C", "C", "C", "C", "C", "C", "C", "C", "C", "C", "C", "C", "C", "C", "C", "C", "C", "C", "C", "C", "C", "C", "C", "C", "C", "C", "C", "C", "C", "C", "C", "C", "C", "C", "C", "C", "C", "C", "C", "C", "C", "C", "C", "C", "C", "C", "C", "C", "C", "C", "C", "C", "C", "C", "C", "C", "C", "C", "C", "C", "C", "C", "C", "C", "C", "C", "C", "C", "C", "C", "C", "C", "C", "C", "C", "C", "C", "C", "C", "C", "C", "C", "C", "C", "C", "C", "C", "C", "C", "C", "C", "C", "C", "C", "C", "C", "C", "C", "C", "C", "C", "C", "Pt", "Ta", "Pt", "Pt", "Pt", "Pt", "Ta", "Pt", "Pt", "Pt", "Ta", "Pt", "Ta", "Pt", "Pt", "Pt", "Ta", "Pt", "Pt", "Pt", "Pt", "Pt", "Pt", "Ta", "Pt", "Pt", "Pt", "Ta", "Ta", "Pt", "Pt", "Pt", "Ta", "Pt", "Pt", "Pt", "Pt", "Pt", "Pt", "Ta", "Pt", "Pt", "Pt", "Ta"], "cartesian_positions_angstrom": [[-3.573, -8.526, -12.571], [-3.183, -0.235, -12.475], [-3.844, -3.23, -12.416], [-2.671, -5.81, -12.487], [-5.335, -6.738, -11.364], [-1.164, -3.993, -10.988], [-5.02, -1.535, -10.629], [-2.595, -10.138, -10.59], [-5.156, -9.49, -10.531], [-2.497, -1.811, -10.526], [-2.623, -7.484, -10.298], [-3.792, -4.821, -10.214], [-1.254, -3.657, -8.567], [-5.034, -1.464, -8.519], [-5.049, -10.14, -8.495], [-2.516, -1.464, -8.492], [-2.527, -10.171, -8.483], [-1.275, -7.98, -8.456], [-3.767, -7.981, -8.442], [-2.523, -5.806, -8.421], [-5.0, -5.781, -8.425], [-3.777, -3.684, -8.414], [-3.78, -0.722, -8.049], [-5.042, -2.928, -8.04], [-5.032, -7.25, -8.042], [-1.246, -5.081, -8.028], [-2.51, -2.932, -8.028], [-1.259, -0.729, -8.015], [-1.271, -9.435, -7.983], [-3.779, -9.44, -7.994], [-2.516, -7.255, -7.947], [-3.768, -5.092, -7.862], [-5.038, -2.913, -6.444], [-3.779, -0.73, -6.448], [-2.513, -2.914, -6.439], [-1.259, -0.728, -6.442], [-5.034, -7.26, -6.424], [-1.264, -9.448, -6.416], [-3.781, -9.448, -6.424], [-1.255, -5.086, -6.428], [-2.515, -7.257, -6.382], [-3.767, -5.09, -6.357], [-3.778, -2.188, -5.936], [-3.781, -10.903, -5.931], [-1.257, -2.183, -5.93], [0.001, -0.004, -5.926], [-5.037, -8.716, -5.921], [-2.52, -8.719, -5.911], [-1.25, -6.534, -5.911], [-5.037, -4.363, -5.902], [-2.506, -4.359, -5.897], [-3.778, -6.54, -5.889], [-2.521, 0.001, -4.378], [-3.775, -2.181, -4.375], [-1.26, -2.182, -4.375], [-5.037, -0.004, -4.374], [-5.037, -8.722, -4.371], [-2.519, -8.722, -4.366], [-1.258, -6.542, -4.362], [-5.041, -4.357, -4.36], [-2.512, -4.358, -4.359], [-3.779, -6.548, -4.354], [-5.037, -1.456, -3.861], [-2.517, -1.451, -3.862], [-5.038, -10.174, -3.859], [-1.259, -7.997, -3.854], [-2.519, -10.175, -3.859], [-3.778, -7.997, -3.851], [-5.036, -5.816, -3.852], [-2.518, -5.817, -3.852], [-3.777, -3.636, -3.855], [-1.259, -3.631, -3.85], [-5.036, -1.454, -2.313], [-2.518, -1.454, -2.313], [-5.036, -10.175, -2.313], [-1.259, -7.995, -2.313], [-2.518, -10.175, -2.313], [-3.777, -7.995, -2.313], [-5.036, -5.814, -2.313], [-2.518, -5.814, -2.313], [-3.777, -3.634, -2.313], [-1.259, -3.634, -2.313], [-3.777, -0.727, -1.799], [-1.259, -0.727, -1.799], [-3.777, -9.448, -1.799], [-5.036, -7.268, -1.799], [-1.259, -9.448, -1.799], [-2.518, -7.268, -1.799], [-3.777, -5.088, -1.799], [-1.259, -5.088, -1.799], [-2.518, -2.907, -1.799], [-5.036, -2.907, -1.799], [-3.777, -0.727, -0.257], [-1.259, -0.727, -0.257], [-3.777, -9.448, -0.257], [-5.036, -7.268, -0.257], [-1.259, -9.448, -0.257], [-2.518, -7.268, -0.257], [-3.777, -5.088, -0.257], [-1.259, -5.088, -0.257], [-2.518, -2.907, -0.257], [-5.036, -2.907, -0.257], [-3.777, -10.902, 0.257], [-1.259, -10.902, 0.257], [-2.518, -8.722, 0.257], [-3.777, -6.541, 0.257], [-5.036, -8.722, 0.257], [-1.259, -6.541, 0.257], [-2.518, -4.361, 0.257], [-5.036, -4.361, 0.257], [-1.259, -2.18, 0.257], [-3.777, -2.18, 0.257], [-3.777, -10.902, 1.799], [-1.259, -10.902, 1.799], [-2.518, -8.722, 1.799], [-3.777, -6.541, 1.799], [-5.036, -8.722, 1.799], [-1.259, -6.541, 1.799], [-2.518, -4.361, 1.799], [-5.036, -4.361, 1.799], [-1.259, -2.18, 1.799], [-3.777, -2.18, 1.799], [-2.518, -10.175, 2.313], [-5.036, -10.175, 2.313], [-1.259, -7.995, 2.313], [-2.518, -5.814, 2.313], [-3.777, -7.995, 2.313], [-5.036, -5.814, 2.313], [-1.259, -3.634, 2.313], [-3.777, -3.634, 2.313], [-5.036, -1.454, 2.313], [-2.518, -1.454, 2.313], [-2.517, -10.176, 3.853], [-5.037, -10.174, 3.854], [-1.261, -7.992, 3.854], [-2.518, -5.816, 3.857], [-3.776, -7.998, 3.856], [-5.033, -5.818, 3.856], [-1.259, -3.638, 3.854], [-3.776, -3.634, 3.854], [-5.035, -1.456, 3.854], [-2.519, -1.454, 3.853], [-3.777, -0.726, 4.363], [-2.516, -2.91, 4.363], [-1.26, -9.443, 4.362], [-3.776, -9.451, 4.368], [-1.259, -0.728, 4.366], [-5.034, -7.27, 4.37], [-1.257, -5.091, 4.368], [-5.037, -2.911, 4.367], [-2.519, -7.267, 4.371], [-3.777, -5.087, 4.368], [-3.779, -0.728, 5.903], [-2.521, -2.911, 5.901], [-1.261, -9.444, 5.901], [-1.261, -0.728, 5.906], [-3.779, -9.446, 5.91], [-5.038, -2.91, 5.91], [-5.035, -7.264, 5.916], [-2.518, -7.261, 5.915], [-1.258, -5.086, 5.917], [-3.776, -5.082, 5.915], [-5.036, 0.008, 6.405], [-2.522, 0.0, 6.412], [-1.268, -2.186, 6.413], [-2.518, -8.715, 6.416], [-5.038, -8.72, 6.421], [-3.774, -2.186, 6.415], [-1.257, -6.537, 6.433], [-3.777, -6.533, 6.43], [-2.516, -4.359, 6.43], [-5.036, -4.361, 6.435], [-6.294, -10.9, 7.941], [-1.269, -2.179, 7.952], [-2.523, -0.005, 7.962], [-2.515, -8.722, 7.961], [-3.776, -2.182, 7.956], [-5.033, -8.728, 7.971], [-3.78, -6.539, 7.982], [-1.256, -6.542, 7.986], [-2.517, -4.358, 7.985], [-5.035, -4.356, 7.994], [-5.042, -1.448, 8.408], [-2.519, -10.181, 8.435], [-5.035, -10.184, 8.475], [-2.524, -1.454, 8.476], [-1.254, -7.998, 8.476], [-3.772, -7.997, 8.47], [-1.262, -3.624, 8.492], [-2.519, -5.813, 8.492], [-3.774, -3.63, 8.498], [-5.035, -5.813, 8.507], [-5.043, -1.448, 9.913], [-2.519, -10.19, 9.999], [-1.258, -8.001, 10.045], [-3.764, -8.012, 10.037], [-2.516, -5.811, 10.064], [-1.265, -3.608, 10.081], [-2.531, -1.456, 10.078], [-5.042, -10.193, 10.094], [-3.765, -3.61, 10.095], [-5.029, -5.82, 10.107], [-5.034, -2.856, 10.47], [-3.813, -0.758, 10.48], [-1.253, -0.736, 10.477], [-1.271, -9.46, 10.493], [-3.761, -9.467, 10.508], [-2.51, -7.271, 10.535], [-1.259, -5.077, 10.546], [-5.021, -7.306, 10.547], [-3.774, -5.076, 10.572], [-2.518, -2.878, 10.621], [-5.016, -1.719, 12.269], [-2.411, -9.96, 12.35], [-1.278, -4.73, 12.581], [-4.915, -7.954, 12.583], [-2.44, -7.305, 12.643], [-3.791, -5.005, 12.681], [-2.61, -2.547, 13.042], [-4.732, -10.705, 13.418], [-1.102, -0.732, 14.541], [-4.963, -3.311, 14.47], [-5.625, -6.308, 14.528], [-1.46, -8.918, 14.625], [-3.919, -9.654, 15.681], [-3.15, -6.967, 15.536], [-3.444, -1.469, 15.708], [-2.354, -4.236, 15.404], [-0.892, -2.28, 16.787], [-4.867, -4.948, 16.735], [-1.324, -10.377, 16.891], [-5.582, -7.626, 16.895], [-2.576, -0.238, 17.966], [-3.045, -8.384, 17.983], [-3.286, -2.986, 17.961], [-2.324, -5.64, 17.899], [-4.751, -6.386, 19.124], [-0.832, -3.746, 19.102], [-5.042, -0.989, 19.129], [-5.52, -9.134, 19.161], [-2.44, -1.752, 20.262], [-2.918, -9.897, 20.294], [-3.208, -4.5, 20.3], [-2.091, -7.141, 20.322], [-0.6, -5.247, 21.523], [-4.673, -7.9, 21.462], [-4.915, -2.503, 21.44], [-5.383, -10.649, 21.458], [-2.377, -3.261, 22.528], [-1.6, -0.509, 22.532], [-3.093, -5.938, 22.687], [-2.033, -8.606, 22.636], [-4.516, -9.417, 23.716], [-5.606, -6.65, 24.019], [-4.81, -3.918, 23.888], [-4.041, -1.232, 23.743]]}}, {"contact_face": "(001)", "contact_strains_percent": [6.8, -5.6], "area_angstrom2": 54.9, "formula": "C180Pt48Ta16", "electron_barrier_eV": 4.25, "hole_barrier_eV": 1.04, "interface_energy_J_per_m2": 3.78, "k_mesh": [6, 4, 1], "largest_force_eV_per_angstrom": 0.28, "relaxation_settled": true, "thickest_mixed_layer_angstrom": 0.0, "contact_atoms": 64, "contact_atoms_over_3.6_angstrom_from_the_semiconductors": 48, "structure_from_the_learned_potential": {"lattice_angstrom": [[-5.035, 0.0, 0.0], [-1.259, -10.902, 0.0], [-0.616, -4.025, 37.052]], "species": ["Pt", "Pt", "Ta", "Ta", "Pt", "Pt", "Pt", "Pt", "Pt", "Pt", "Pt", "Pt", "Pt", "Pt", "Ta", "Ta", "C", "C", "C", "C", "C", "C", "C", "C", "C", "C", "C", "C", "C", "C", "C", "C", "C", "C", "C", "C", "C", "C", "C", "C", "C", "C", "C", "C", "C", "C", "C", "C", "C", "C", "C", "C", "C", "C", "C", "C", "C", "C", "C", "C", "C", "C", "C", "C", "C", "C", "C", "C", "C", "C", "C", "C", "C", "C", "C", "C", "C", "C", "C", "C", "C", "C", "C", "C", "C", "C", "C", "C", "C", "C", "C", "C", "C", "C", "C", "C", "C", "C", "C", "C", "C", "C", "C", "C", "C", "C", "C", "C", "C", "C", "C", "C", "C", "C", "C", "C", "C", "C", "C", "C", "C", "C", "C", "C", "C", "C", "C", "C", "C", "C", "C", "C", "C", "C", "C", "C", "C", "C", "C", "C", "C", "C", "C", "C", "C", "C", "C", "C", "C", "C", "C", "C", "C", "C", "C", "C", "C", "C", "C", "C", "C", "C", "C", "C", "C", "C", "C", "C", "C", "C", "C", "C", "C", "C", "C", "C", "C", "C", "C", "C", "C", "C", "C", "C", "C", "C", "C", "C", "C", "C", "C", "C", "C", "C", "C", "C", "Ta", "Ta", "Pt", "Pt", "Pt", "Pt", "Pt", "Pt", "Pt", "Pt", "Pt", "Pt", "Ta", "Ta", "Pt", "Pt", "Pt", "Pt", "Ta", "Ta", "Pt", "Pt", "Pt", "Pt", "Pt", "Pt", "Pt", "Pt", "Ta", "Ta", "Pt", "Pt", "Pt", "Pt", "Ta", "Ta", "Pt", "Pt", "Pt", "Pt", "Pt", "Pt", "Pt", "Pt", "Ta", "Ta", "Pt", "Pt"], "cartesian_positions_angstrom": [[-1.114, -0.628, -12.896], [-4.136, -4.726, -12.897], [-3.795, -1.963, -12.849], [-4.423, -7.418, -12.859], [-1.724, -6.077, -12.859], [-2.122, -8.841, -12.863], [-4.724, -10.165, -12.809], [-1.473, -3.342, -12.652], [-3.364, -6.069, -10.644], [-2.744, -0.804, -10.603], [-1.178, -7.572, -10.62], [-3.768, -8.742, -10.603], [-3.392, -3.535, -10.562], [-0.319, -1.795, -10.534], [-1.347, -10.159, -10.37], [-0.914, -4.858, -10.318], [-3.772, -8.032, -8.494], [-2.542, -5.825, -8.492], [-2.536, -1.43, -8.479], [-1.249, -7.976, -8.481], [-3.767, -3.618, -8.469], [-5.077, -10.191, -8.464], [-1.255, -3.646, -8.462], [-5.034, -5.794, -8.464], [-2.514, -10.188, -8.46], [-5.058, -1.479, -8.44], [-5.019, -7.265, -8.024], [-3.795, -9.471, -8.01], [-2.524, -7.278, -8.02], [-2.516, -2.896, -8.008], [-1.266, -5.098, -7.978], [-1.269, -9.442, -7.981], [-3.775, -5.074, -7.976], [-3.799, -0.733, -7.979], [-5.04, -2.92, -7.977], [-1.273, -0.732, -7.968], [-5.03, -7.271, -6.432], [-3.788, -9.46, -6.424], [-3.778, -5.092, -6.414], [-2.524, -7.278, -6.433], [-2.516, -2.902, -6.419], [-3.79, -0.735, -6.412], [-1.268, -0.732, -6.404], [-1.267, -5.093, -6.408], [-1.268, -9.442, -6.405], [-5.037, -2.913, -6.413], [-3.777, -6.548, -5.917], [-1.262, -6.548, -5.926], [-5.041, -8.721, -5.915], [-2.531, -8.724, -5.913], [-2.524, -4.36, -5.918], [-5.038, -4.366, -5.918], [-2.529, -0.007, -5.903], [-5.044, 0.004, -5.906], [-3.78, -2.189, -5.91], [-1.264, -2.187, -5.906], [-3.774, -6.542, -4.37], [-1.257, -6.546, -4.371], [-5.037, -8.718, -4.364], [-2.514, -4.355, -4.364], [-2.524, -8.72, -4.362], [-5.039, -4.361, -4.369], [-2.518, -0.006, -4.359], [-1.265, -10.902, -4.359], [-3.78, -2.18, -4.365], [-1.261, -2.186, -4.359], [-5.04, -1.456, -3.846], [-2.521, -1.459, -3.849], [-5.036, -10.175, -3.853], [-1.263, -7.995, -3.853], [-2.524, -10.172, -3.849], [-3.779, -7.99, -3.851], [-5.033, -5.817, -3.86], [-2.516, -5.818, -3.857], [-3.78, -3.635, -3.854], [-1.256, -3.637, -3.844], [-5.036, -1.454, -2.313], [-2.518, -1.454, -2.313], [-5.036, -10.175, -2.313], [-1.259, -7.995, -2.313], [-2.518, -10.175, -2.313], [-3.777, -7.995, -2.313], [-5.036, -5.814, -2.313], [-2.518, -5.814, -2.313], [-3.777, -3.634, -2.313], [-1.259, -3.634, -2.313], [-3.777, -0.727, -1.799], [-1.259, -0.727, -1.799], [-3.777, -9.448, -1.799], [-5.036, -7.268, -1.799], [-1.259, -9.448, -1.799], [-2.518, -7.268, -1.799], [-3.777, -5.088, -1.799], [-1.259, -5.088, -1.799], [-2.518, -2.907, -1.799], [-5.036, -2.907, -1.799], [-3.777, -0.727, -0.257], [-1.259, -0.727, -0.257], [-3.777, -9.448, -0.257], [-5.036, -7.268, -0.257], [-1.259, -9.448, -0.257], [-2.518, -7.268, -0.257], [-3.777, -5.088, -0.257], [-1.259, -5.088, -0.257], [-2.518, -2.907, -0.257], [-5.036, -2.907, -0.257], [-3.777, -10.902, 0.257], [-1.259, -10.902, 0.257], [-2.518, -8.722, 0.257], [-3.777, -6.541, 0.257], [-5.036, -8.722, 0.257], [-1.259, -6.541, 0.257], [-2.518, -4.361, 0.257], [-5.036, -4.361, 0.257], [-1.259, -2.18, 0.257], [-3.777, -2.18, 0.257], [-3.777, -10.902, 1.799], [-1.259, -10.902, 1.799], [-2.518, -8.722, 1.799], [-3.777, -6.541, 1.799], [-5.036, -8.722, 1.799], [-1.259, -6.541, 1.799], [-2.518, -4.361, 1.799], [-5.036, -4.361, 1.799], [-1.259, -2.18, 1.799], [-3.777, -2.18, 1.799], [-2.518, -10.175, 2.313], [-5.036, -10.175, 2.313], [-1.259, -7.995, 2.313], [-2.518, -5.814, 2.313], [-3.777, -7.995, 2.313], [-5.036, -5.814, 2.313], [-1.259, -3.634, 2.313], [-3.777, -3.634, 2.313], [-5.036, -1.454, 2.313], [-2.518, -1.454, 2.313], [-2.522, -10.173, 3.853], [-5.038, -10.179, 3.859], [-1.261, -7.995, 3.854], [-2.518, -5.818, 3.855], [-3.772, -7.998, 3.86], [-5.034, -5.815, 3.846], [-1.261, -3.631, 3.843], [-3.781, -3.636, 3.844], [-5.031, -1.449, 3.852], [-2.525, -1.446, 3.848], [-1.255, -5.083, 4.356], [-3.779, -5.087, 4.363], [-5.039, -2.906, 4.364], [-2.523, -2.901, 4.356], [-1.261, -0.728, 4.362], [-3.776, -0.73, 4.369], [-1.262, -9.446, 4.368], [-5.036, -7.266, 4.362], [-3.78, -9.453, 4.369], [-2.514, -7.271, 4.364], [-5.045, -2.905, 5.907], [-3.774, -5.087, 5.901], [-1.255, -5.085, 5.901], [-2.521, -2.903, 5.906], [-1.257, -0.724, 5.912], [-3.78, -0.73, 5.914], [-5.034, -7.27, 5.916], [-3.782, -9.45, 5.918], [-1.265, -9.441, 5.924], [-2.517, -7.268, 5.91], [-5.027, -4.362, 6.4], [-1.261, -6.541, 6.404], [-6.29, -10.896, 6.404], [-2.518, -4.362, 6.402], [-1.267, -2.175, 6.401], [-2.519, -0.004, 6.414], [-5.037, -8.719, 6.426], [-3.774, -6.533, 6.417], [-3.79, -2.192, 6.418], [-2.531, -8.718, 6.431], [-5.023, -4.359, 7.96], [-1.26, -2.176, 7.955], [-2.503, -4.357, 7.968], [-2.519, -0.016, 7.979], [-1.259, -6.544, 7.983], [-6.294, -10.902, 7.988], [-5.032, -8.714, 8.008], [-3.772, -6.522, 8.001], [-3.792, -2.192, 8.001], [-2.53, -8.725, 8.027], [-1.228, -3.617, 8.43], [-5.053, -1.45, 8.457], [-5.057, -5.802, 8.452], [-2.537, -1.473, 8.449], [-3.765, -3.659, 8.458], [-2.494, -5.801, 8.46], [-2.515, -10.203, 8.469], [-5.015, -10.171, 8.476], [-3.788, -7.962, 8.485], [-1.263, -8.008, 8.483], [-0.382, -0.401, 10.384], [-1.217, -5.915, 10.386], [-1.016, -3.344, 10.523], [-2.887, -1.568, 10.521], [-3.563, -4.268, 10.567], [-3.854, -7.272, 10.58], [-4.232, -9.928, 10.602], [-1.461, -8.5, 10.617], [-4.594, -5.764, 12.749], [-2.522, -9.826, 12.775], [-3.982, -0.362, 12.8], [-1.463, -1.687, 12.828], [-4.202, -3.006, 12.833], [-4.846, -8.45, 12.838], [-1.917, -4.417, 12.854], [-2.162, -7.112, 12.886], [-1.483, -8.61, 15.079], [-0.84, -3.146, 15.078], [-1.124, -5.847, 15.089], [-0.486, -0.398, 15.078], [-3.498, -4.497, 15.112], [-4.103, -9.947, 15.094], [-3.848, -7.217, 15.116], [-3.187, -1.77, 15.111], [-5.452, -7.298, 17.362], [-4.817, -1.842, 17.351], [-5.185, -4.572, 17.376], [-5.811, -10.021, 17.369], [-3.135, -8.668, 17.399], [-2.502, -3.22, 17.397], [-2.784, -5.919, 17.405], [-2.156, -0.469, 17.401], [-2.1, -7.394, 19.635], [-1.47, -1.949, 19.63], [-4.442, -6.022, 19.669], [-3.812, -0.569, 19.654], [-1.747, -4.682, 19.68], [-2.38, -10.132, 19.663], [-4.681, -8.702, 19.683], [-4.056, -3.256, 19.666], [-2.867, -5.997, 21.941], [-2.232, -0.512, 21.91], [-5.132, -4.523, 21.928], [-5.801, -9.98, 21.91], [-3.112, -8.641, 21.94], [-2.475, -3.201, 21.926], [-5.459, -7.257, 21.98], [-4.793, -1.817, 21.963]]}, "structure_relaxed_in_r2scan": {"lattice_angstrom": [[-5.035, 0.0, 0.0], [-1.259, -10.902, 0.0], [-0.559, -4.057, 37.009]], "species": ["Pt", "Pt", "Ta", "Ta", "Pt", "Pt", "Pt", "Pt", "Pt", "Pt", "Pt", "Pt", "Pt", "Pt", "Ta", "Ta", "C", "C", "C", "C", "C", "C", "C", "C", "C", "C", "C", "C", "C", "C", "C", "C", "C", "C", "C", "C", "C", "C", "C", "C", "C", "C", "C", "C", "C", "C", "C", "C", "C", "C", "C", "C", "C", "C", "C", "C", "C", "C", "C", "C", "C", "C", "C", "C", "C", "C", "C", "C", "C", "C", "C", "C", "C", "C", "C", "C", "C", "C", "C", "C", "C", "C", "C", "C", "C", "C", "C", "C", "C", "C", "C", "C", "C", "C", "C", "C", "C", "C", "C", "C", "C", "C", "C", "C", "C", "C", "C", "C", "C", "C", "C", "C", "C", "C", "C", "C", "C", "C", "C", "C", "C", "C", "C", "C", "C", "C", "C", "C", "C", "C", "C", "C", "C", "C", "C", "C", "C", "C", "C", "C", "C", "C", "C", "C", "C", "C", "C", "C", "C", "C", "C", "C", "C", "C", "C", "C", "C", "C", "C", "C", "C", "C", "C", "C", "C", "C", "C", "C", "C", "C", "C", "C", "C", "C", "C", "C", "C", "C", "C", "C", "C", "C", "C", "C", "C", "C", "C", "C", "C", "C", "C", "C", "C", "C", "C", "C", "Ta", "Ta", "Pt", "Pt", "Pt", "Pt", "Pt", "Pt", "Pt", "Pt", "Pt", "Pt", "Ta", "Ta", "Pt", "Pt", "Pt", "Pt", "Ta", "Ta", "Pt", "Pt", "Pt", "Pt", "Pt", "Pt", "Pt", "Pt", "Ta", "Ta", "Pt", "Pt", "Pt", "Pt", "Ta", "Ta", "Pt", "Pt", "Pt", "Pt", "Pt", "Pt", "Pt", "Pt", "Ta", "Ta", "Pt", "Pt"], "cartesian_positions_angstrom": [[-1.156, -0.589, -12.853], [-4.152, -4.66, -12.896], [-3.819, -1.911, -12.812], [-4.449, -7.354, -12.836], [-1.731, -6.033, -12.822], [-2.168, -8.832, -12.846], [-4.756, -10.102, -12.797], [-1.515, -3.315, -12.664], [-3.321, -6.027, -10.655], [-2.789, -0.715, -10.544], [-1.179, -7.596, -10.612], [-3.776, -8.677, -10.565], [-3.381, -3.491, -10.556], [-0.367, -1.823, -10.525], [-1.459, -10.172, -10.416], [-0.858, -4.854, -10.352], [-3.781, -8.031, -8.5], [-2.548, -5.827, -8.486], [-2.527, -1.413, -8.476], [-1.243, -7.977, -8.484], [-3.749, -3.617, -8.471], [-5.052, -10.202, -8.46], [-1.237, -3.636, -8.475], [-5.03, -5.795, -8.459], [-2.498, -10.178, -8.453], [-5.052, -1.485, -8.446], [-5.026, -7.262, -8.019], [-3.778, -9.469, -7.997], [-2.522, -7.283, -8.019], [-2.498, -2.886, -8.014], [-1.274, -5.094, -7.995], [-1.248, -9.434, -7.995], [-3.777, -5.074, -7.978], [-3.795, -0.739, -7.97], [-5.019, -2.923, -7.969], [-1.257, -0.724, -7.966], [-5.024, -7.269, -6.44], [-3.774, -9.461, -6.425], [-3.77, -5.083, -6.421], [-2.516, -7.272, -6.438], [-2.502, -2.893, -6.427], [-3.784, -0.734, -6.408], [-1.256, -0.726, -6.407], [-1.265, -5.092, -6.416], [-1.251, -9.446, -6.408], [-5.027, -2.918, -6.41], [-3.771, -6.541, -5.921], [-1.254, -6.547, -5.927], [-5.027, -8.721, -5.919], [-2.514, -8.72, -5.921], [-2.514, -4.351, -5.915], [-5.034, -4.368, -5.907], [-2.519, -0.002, -5.908], [-5.034, 0.001, -5.907], [-3.772, -2.183, -5.905], [-1.248, -2.177, -5.904], [-3.772, -6.542, -4.373], [-1.261, -6.542, -4.374], [-5.032, -8.726, -4.369], [-2.516, -4.357, -4.366], [-2.515, -8.723, -4.37], [-5.035, -4.364, -4.362], [-2.518, -0.001, -4.365], [-1.257, -10.901, -4.365], [-3.772, -2.182, -4.362], [-1.253, -2.178, -4.363], [-5.03, -1.452, -3.849], [-2.515, -1.451, -3.851], [-5.032, -10.178, -3.852], [-1.255, -7.993, -3.858], [-2.517, -10.177, -3.853], [-3.774, -7.994, -3.856], [-5.034, -5.817, -3.858], [-2.517, -5.812, -3.858], [-3.777, -3.632, -3.853], [-1.257, -3.631, -3.851], [-5.036, -1.454, -2.313], [-2.518, -1.454, -2.313], [-5.036, -10.175, -2.313], [-1.259, -7.995, -2.313], [-2.518, -10.175, -2.313], [-3.777, -7.995, -2.313], [-5.036, -5.814, -2.313], [-2.518, -5.814, -2.313], [-3.777, -3.634, -2.313], [-1.259, -3.634, -2.313], [-3.777, -0.727, -1.799], [-1.259, -0.727, -1.799], [-3.777, -9.448, -1.799], [-5.036, -7.268, -1.799], [-1.259, -9.448, -1.799], [-2.518, -7.268, -1.799], [-3.777, -5.088, -1.799], [-1.259, -5.088, -1.799], [-2.518, -2.907, -1.799], [-5.036, -2.907, -1.799], [-3.777, -0.727, -0.257], [-1.259, -0.727, -0.257], [-3.777, -9.448, -0.257], [-5.036, -7.268, -0.257], [-1.259, -9.448, -0.257], [-2.518, -7.268, -0.257], [-3.777, -5.088, -0.257], [-1.259, -5.088, -0.257], [-2.518, -2.907, -0.257], [-5.036, -2.907, -0.257], [-3.777, -10.902, 0.257], [-1.259, -10.902, 0.257], [-2.518, -8.722, 0.257], [-3.777, -6.541, 0.257], [-5.036, -8.722, 0.257], [-1.259, -6.541, 0.257], [-2.518, -4.361, 0.257], [-5.036, -4.361, 0.257], [-1.259, -2.18, 0.257], [-3.777, -2.18, 0.257], [-3.777, -10.902, 1.799], [-1.259, -10.902, 1.799], [-2.518, -8.722, 1.799], [-3.777, -6.541, 1.799], [-5.036, -8.722, 1.799], [-1.259, -6.541, 1.799], [-2.518, -4.361, 1.799], [-5.036, -4.361, 1.799], [-1.259, -2.18, 1.799], [-3.777, -2.18, 1.799], [-2.518, -10.175, 2.313], [-5.036, -10.175, 2.313], [-1.259, -7.995, 2.313], [-2.518, -5.814, 2.313], [-3.777, -7.995, 2.313], [-5.036, -5.814, 2.313], [-1.259, -3.634, 2.313], [-3.777, -3.634, 2.313], [-5.036, -1.454, 2.313], [-2.518, -1.454, 2.313], [-2.516, -10.17, 3.856], [-5.032, -10.172, 3.859], [-1.258, -7.993, 3.859], [-2.517, -5.819, 3.852], [-3.775, -7.994, 3.857], [-5.033, -5.818, 3.852], [-1.26, -3.641, 3.851], [-3.775, -3.638, 3.85], [-5.033, -1.454, 3.856], [-2.516, -1.451, 3.856], [-1.256, -5.097, 4.365], [-3.775, -5.09, 4.361], [-5.037, -2.912, 4.36], [-2.517, -2.908, 4.362], [-1.255, -0.721, 4.364], [-3.774, -0.725, 4.365], [-1.256, -9.445, 4.376], [-5.034, -7.268, 4.374], [-3.774, -9.445, 4.376], [-2.516, -7.27, 4.372], [-5.044, -2.908, 5.903], [-3.774, -5.081, 5.903], [-1.258, -5.087, 5.91], [-2.52, -2.907, 5.904], [-1.251, -0.726, 5.911], [-3.775, -0.74, 5.915], [-5.03, -7.264, 5.926], [-3.772, -9.455, 5.925], [-1.253, -9.446, 5.93], [-2.517, -7.27, 5.922], [-5.033, -4.361, 6.412], [-1.26, -6.544, 6.413], [-6.28, -10.901, 6.415], [-2.513, -4.355, 6.415], [-1.266, -2.177, 6.415], [-2.513, -0.013, 6.422], [-5.027, -8.718, 6.432], [-3.769, -6.527, 6.422], [-3.788, -2.2, 6.429], [-2.519, -8.724, 6.435], [-5.039, -4.369, 7.976], [-1.274, -2.164, 7.971], [-2.498, -4.352, 7.977], [-2.509, -0.013, 7.984], [-1.263, -6.555, 8.001], [-6.275, -10.89, 8.002], [-5.03, -8.704, 8.008], [-3.773, -6.524, 7.994], [-3.806, -2.198, 8.016], [-2.522, -8.726, 8.017], [-1.231, -3.606, 8.454], [-5.064, -1.446, 8.476], [-5.057, -5.818, 8.464], [-2.555, -1.47, 8.467], [-3.775, -3.671, 8.476], [-2.502, -5.796, 8.475], [-2.506, -10.195, 8.478], [-4.997, -10.155, 8.478], [-3.775, -7.962, 8.49], [-1.267, -8.013, 8.489], [-0.404, -0.368, 10.412], [-1.278, -5.878, 10.427], [-1.01, -3.339, 10.545], [-2.911, -1.564, 10.556], [-3.562, -4.261, 10.555], [-3.91, -7.253, 10.533], [-4.296, -9.926, 10.593], [-1.518, -8.472, 10.604], [-4.627, -5.752, 12.764], [-2.563, -9.794, 12.764], [-4.009, -0.337, 12.813], [-1.451, -1.655, 12.83], [-4.225, -3.019, 12.832], [-4.871, -8.44, 12.803], [-1.932, -4.392, 12.863], [-2.171, -7.062, 12.873], [-1.498, -8.594, 15.038], [-0.866, -3.128, 15.083], [-1.132, -5.82, 15.088], [-0.487, -0.366, 15.075], [-3.534, -4.494, 15.117], [-4.123, -9.946, 15.089], [-3.873, -7.226, 15.107], [-3.221, -1.779, 15.103], [-5.45, -7.272, 17.354], [-4.813, -1.816, 17.352], [-5.19, -4.558, 17.382], [-5.815, -10.006, 17.365], [-3.153, -8.689, 17.375], [-2.524, -3.238, 17.385], [-2.791, -5.931, 17.4], [-2.16, -0.486, 17.392], [-2.098, -7.421, 19.611], [-1.472, -1.977, 19.618], [-4.416, -6.0, 19.668], [-3.786, -0.548, 19.653], [-1.743, -4.706, 19.676], [-2.372, -10.156, 19.654], [-4.654, -8.693, 19.669], [-4.035, -3.25, 19.664], [-2.868, -5.997, 21.918], [-2.231, -0.51, 21.891], [-5.125, -4.499, 21.922], [-5.786, -9.953, 21.897], [-3.107, -8.656, 21.896], [-2.486, -3.222, 21.912], [-5.447, -7.231, 21.959], [-4.784, -1.788, 21.943]]}}, {"contact_face": "(011)", "contact_strains_percent": [4.8, -0.1], "area_angstrom2": 54.9, "formula": "C180Pt36Ta12", "electron_barrier_eV": 4.2, "hole_barrier_eV": 1.09, "interface_energy_J_per_m2": 4.39, "k_mesh": [6, 4, 1], "largest_force_eV_per_angstrom": 0.347, "relaxation_settled": true, "thickest_mixed_layer_angstrom": 0.0, "contact_atoms": 48, "contact_atoms_over_3.6_angstrom_from_the_semiconductors": 32, "structure_from_the_learned_potential": {"lattice_angstrom": [[-5.035, 0.0, 0.0], [-1.259, -10.902, 0.0], [0.876, -1.322, 33.068]], "species": ["Pt", "Ta", "Pt", "Pt", "Pt", "Ta", "Pt", "Pt", "Pt", "Pt", "Pt", "Ta", "C", "C", "C", "C", "C", "C", "C", "C", "C", "C", "C", "C", "C", "C", "C", "C", "C", "C", "C", "C", "C", "C", "C", "C", "C", "C", "C", "C", "C", "C", "C", "C", "C", "C", "C", "C", "C", "C", "C", "C", "C", "C", "C", "C", "C", "C", "C", "C", "C", "C", "C", "C", "C", "C", "C", "C", "C", "C", "C", "C", "C", "C", "C", "C", "C", "C", "C", "C", "C", "C", "C", "C", "C", "C", "C", "C", "C", "C", "C", "C", "C", "C", "C", "C", "C", "C", "C", "C", "C", "C", "C", "C", "C", "C", "C", "C", "C", "C", "C", "C", "C", "C", "C", "C", "C", "C", "C", "C", "C", "C", "C", "C", "C", "C", "C", "C", "C", "C", "C", "C", "C", "C", "C", "C", "C", "C", "C", "C", "C", "C", "C", "C", "C", "C", "C", "C", "C", "C", "C", "C", "C", "C", "C", "C", "C", "C", "C", "C", "C", "C", "C", "C", "C", "C", "C", "C", "C", "C", "C", "C", "C", "C", "C", "C", "C", "C", "C", "C", "C", "C", "C", "C", "C", "C", "C", "C", "C", "C", "C", "C", "Ta", "Pt", "Pt", "Pt", "Pt", "Pt", "Ta", "Pt", "Pt", "Pt", "Ta", "Pt", "Pt", "Pt", "Pt", "Ta", "Ta", "Pt", "Pt", "Pt", "Ta", "Pt", "Pt", "Pt", "Pt", "Pt", "Pt", "Ta", "Pt", "Pt", "Pt", "Ta", "Ta", "Pt", "Pt", "Pt"], "cartesian_positions_angstrom": [[-0.54, -0.064, -12.766], [-4.49, -2.873, -12.543], [-1.045, -8.274, -12.441], [-5.221, -5.612, -12.446], [-2.751, -4.811, -11.282], [-4.69, -10.244, -11.008], [-3.869, -7.665, -10.769], [-2.532, -1.73, -10.733], [-5.098, -1.346, -10.483], [-2.246, -9.713, -10.448], [-5.182, -4.084, -10.251], [-1.317, -6.736, -10.169], [-2.515, -1.474, -8.555], [-5.007, -10.175, -8.561], [-3.781, -7.96, -8.504], [-3.832, -3.665, -8.459], [-2.503, -10.149, -8.459], [-1.228, -3.658, -8.433], [-2.496, -5.812, -8.441], [-5.033, -1.465, -8.438], [-5.073, -5.823, -8.427], [-1.254, -7.996, -8.414], [-2.525, -2.924, -8.098], [-3.759, -0.732, -8.034], [-1.263, -0.725, -8.025], [-3.784, -5.112, -8.024], [-3.773, -9.431, -8.024], [-1.232, -9.449, -7.997], [-2.524, -7.265, -7.971], [-5.034, -7.271, -7.972], [-5.04, -2.908, -7.927], [-1.264, -5.088, -7.915], [-3.764, -0.728, -6.447], [-2.525, -2.912, -6.445], [-1.264, -0.724, -6.44], [-3.767, -9.441, -6.434], [-1.243, -9.45, -6.429], [-3.773, -5.089, -6.418], [-5.035, -2.904, -6.395], [-2.519, -7.276, -6.399], [-5.025, -7.272, -6.402], [-1.262, -5.087, -6.381], [-2.519, 0.002, -5.93], [-5.027, -0.001, -5.932], [-1.268, -2.179, -5.921], [-3.772, -2.178, -5.921], [-5.024, -8.73, -5.906], [-2.511, -8.729, -5.911], [-2.521, -4.355, -5.908], [-3.773, -6.54, -5.904], [-1.255, -6.549, -5.9], [-5.031, -4.362, -5.894], [-5.032, -0.011, -4.378], [-5.03, -8.725, -4.36], [-3.772, -2.181, -4.372], [-3.776, -10.9, -4.377], [-2.511, -8.725, -4.364], [-1.267, -2.181, -4.37], [-2.52, -4.358, -4.365], [-3.773, -6.54, -4.36], [-1.255, -6.545, -4.362], [-5.03, -4.362, -4.358], [-5.035, -1.459, -3.857], [-2.519, -1.45, -3.854], [-5.035, -10.179, -3.855], [-1.254, -7.995, -3.848], [-2.514, -10.18, -3.857], [-3.772, -7.996, -3.848], [-5.033, -5.818, -3.844], [-2.513, -5.816, -3.849], [-3.771, -3.634, -3.846], [-1.259, -3.635, -3.853], [-5.036, -1.454, -2.313], [-2.518, -1.454, -2.313], [-5.036, -10.175, -2.313], [-1.259, -7.995, -2.313], [-2.518, -10.175, -2.313], [-3.777, -7.995, -2.313], [-5.036, -5.814, -2.313], [-2.518, -5.814, -2.313], [-3.777, -3.634, -2.313], [-1.259, -3.634, -2.313], [-3.777, -0.727, -1.799], [-1.259, -0.727, -1.799], [-3.777, -9.448, -1.799], [-5.036, -7.268, -1.799], [-1.259, -9.448, -1.799], [-2.518, -7.268, -1.799], [-3.777, -5.088, -1.799], [-1.259, -5.088, -1.799], [-2.518, -2.907, -1.799], [-5.036, -2.907, -1.799], [-3.777, -0.727, -0.257], [-1.259, -0.727, -0.257], [-3.777, -9.448, -0.257], [-5.036, -7.268, -0.257], [-1.259, -9.448, -0.257], [-2.518, -7.268, -0.257], [-3.777, -5.088, -0.257], [-1.259, -5.088, -0.257], [-2.518, -2.907, -0.257], [-5.036, -2.907, -0.257], [-3.777, -10.902, 0.257], [-1.259, -10.902, 0.257], [-2.518, -8.722, 0.257], [-3.777, -6.541, 0.257], [-5.036, -8.722, 0.257], [-1.259, -6.541, 0.257], [-2.518, -4.361, 0.257], [-5.036, -4.361, 0.257], [-1.259, -2.18, 0.257], [-3.777, -2.18, 0.257], [-3.777, -10.902, 1.799], [-1.259, -10.902, 1.799], [-2.518, -8.722, 1.799], [-3.777, -6.541, 1.799], [-5.036, -8.722, 1.799], [-1.259, -6.541, 1.799], [-2.518, -4.361, 1.799], [-5.036, -4.361, 1.799], [-1.259, -2.18, 1.799], [-3.777, -2.18, 1.799], [-2.518, -10.175, 2.313], [-5.036, -10.175, 2.313], [-1.259, -7.995, 2.313], [-2.518, -5.814, 2.313], [-3.777, -7.995, 2.313], [-5.036, -5.814, 2.313], [-1.259, -3.634, 2.313], [-3.777, -3.634, 2.313], [-5.036, -1.454, 2.313], [-2.518, -1.454, 2.313], [-2.518, -10.167, 3.85], [-5.041, -10.174, 3.862], [-1.258, -7.999, 3.858], [-2.517, -5.814, 3.846], [-3.778, -7.998, 3.851], [-5.031, -5.816, 3.852], [-1.252, -3.634, 3.849], [-3.772, -3.633, 3.847], [-5.031, -1.448, 3.842], [-2.518, -1.451, 3.848], [-1.256, -0.719, 4.353], [-2.512, -2.909, 4.351], [-1.258, -5.089, 4.35], [-5.031, -7.271, 4.371], [-3.777, -0.725, 4.365], [-5.03, -2.898, 4.351], [-3.77, -5.092, 4.365], [-2.522, -7.27, 4.357], [-1.265, -9.445, 4.372], [-3.776, -9.45, 4.364], [-1.262, -0.729, 5.899], [-2.509, -2.909, 5.891], [-1.258, -5.087, 5.886], [-5.031, -2.904, 5.888], [-3.777, -0.719, 5.906], [-3.763, -5.082, 5.912], [-5.026, -7.266, 5.922], [-1.261, -9.443, 5.924], [-2.52, -7.274, 5.911], [-3.786, -9.45, 5.919], [-5.03, -4.362, 6.374], [-1.26, -6.544, 6.385], [-3.766, -2.177, 6.387], [-1.259, -2.183, 6.391], [-0.01, 0.005, 6.419], [-2.507, -4.353, 6.416], [-2.532, -8.727, 6.442], [-2.514, -0.006, 6.422], [-5.029, -8.717, 6.44], [-3.765, -6.531, 6.436], [-5.039, -4.358, 7.909], [-1.26, -6.542, 7.915], [-3.772, -2.183, 7.959], [-1.258, -2.18, 7.959], [-0.022, -0.002, 7.99], [-2.525, -0.023, 8.013], [-5.034, -8.722, 8.019], [-2.536, -8.726, 8.032], [-2.51, -4.34, 8.024], [-3.776, -6.514, 8.091], [-5.041, -1.459, 8.408], [-1.264, -7.986, 8.429], [-1.226, -3.62, 8.422], [-5.048, -10.199, 8.451], [-5.079, -5.791, 8.423], [-3.802, -3.637, 8.426], [-2.46, -5.788, 8.458], [-2.512, -1.495, 8.496], [-2.548, -10.187, 8.554], [-3.779, -7.97, 8.544], [-4.995, -2.747, 10.165], [-1.106, -5.391, 10.264], [-5.312, -10.653, 10.433], [-1.2, -8.126, 10.478], [-3.763, -7.728, 10.724], [-2.438, -1.802, 10.779], [-2.873, -10.124, 11.024], [-3.54, -4.653, 11.286], [-1.067, -3.864, 12.45], [-0.194, -1.209, 12.429], [-1.798, -6.6, 12.552], [-5.748, -9.414, 12.76], [-3.262, -8.605, 13.505], [-4.341, -5.99, 13.532], [-2.727, -0.527, 13.527], [-3.546, -3.212, 13.543], [-1.691, -10.611, 14.852], [-1.116, -2.417, 14.79], [-1.928, -5.136, 14.817], [-5.921, -7.81, 14.891], [-3.438, -7.13, 15.918], [-4.408, -4.412, 15.861], [-4.185, -9.848, 15.893], [-3.679, -1.675, 15.92], [-1.724, -9.125, 17.148], [-1.214, -0.948, 17.169], [-1.0, -6.388, 17.207], [-1.975, -3.663, 17.153], [-3.482, -5.663, 18.252], [-4.524, -2.992, 18.177], [-4.286, -8.382, 18.276], [-3.716, -0.187, 18.21], [-1.867, -7.581, 19.526], [-2.674, -10.271, 19.538], [-2.149, -2.194, 19.551], [-1.066, -4.814, 19.538]]}, "structure_relaxed_in_r2scan": {"lattice_angstrom": [[-5.035, 0.0, 0.0], [-1.259, -10.902, 0.0], [0.754, -1.247, 32.997]], "species": ["Pt", "Ta", "Pt", "Pt", "Pt", "Ta", "Pt", "Pt", "Pt", "Pt", "Pt", "Ta", "C", "C", "C", "C", "C", "C", "C", "C", "C", "C", "C", "C", "C", "C", "C", "C", "C", "C", "C", "C", "C", "C", "C", "C", "C", "C", "C", "C", "C", "C", "C", "C", "C", "C", "C", "C", "C", "C", "C", "C", "C", "C", "C", "C", "C", "C", "C", "C", "C", "C", "C", "C", "C", "C", "C", "C", "C", "C", "C", "C", "C", "C", "C", "C", "C", "C", "C", "C", "C", "C", "C", "C", "C", "C", "C", "C", "C", "C", "C", "C", "C", "C", "C", "C", "C", "C", "C", "C", "C", "C", "C", "C", "C", "C", "C", "C", "C", "C", "C", "C", "C", "C", "C", "C", "C", "C", "C", "C", "C", "C", "C", "C", "C", "C", "C", "C", "C", "C", "C", "C", "C", "C", "C", "C", "C", "C", "C", "C", "C", "C", "C", "C", "C", "C", "C", "C", "C", "C", "C", "C", "C", "C", "C", "C", "C", "C", "C", "C", "C", "C", "C", "C", "C", "C", "C", "C", "C", "C", "C", "C", "C", "C", "C", "C", "C", "C", "C", "C", "C", "C", "C", "C", "C", "C", "C", "C", "C", "C", "C", "C", "Ta", "Pt", "Pt", "Pt", "Pt", "Pt", "Ta", "Pt", "Pt", "Pt", "Ta", "Pt", "Pt", "Pt", "Pt", "Ta", "Ta", "Pt", "Pt", "Pt", "Ta", "Pt", "Pt", "Pt", "Pt", "Pt", "Pt", "Ta", "Pt", "Pt", "Pt", "Ta", "Ta", "Pt", "Pt", "Pt"], "cartesian_positions_angstrom": [[-0.511, -0.074, -12.775], [-4.434, -2.92, -12.564], [-1.053, -8.295, -12.423], [-5.186, -5.655, -12.405], [-2.676, -4.763, -11.288], [-4.76, -10.274, -10.98], [-3.875, -7.692, -10.784], [-2.576, -1.722, -10.704], [-5.144, -1.419, -10.484], [-2.258, -9.744, -10.447], [-5.134, -4.115, -10.207], [-1.358, -6.775, -10.171], [-2.528, -1.476, -8.535], [-5.022, -10.175, -8.548], [-3.79, -7.968, -8.504], [-3.847, -3.662, -8.456], [-2.515, -10.16, -8.457], [-1.227, -3.655, -8.436], [-2.504, -5.804, -8.437], [-5.039, -1.47, -8.427], [-5.078, -5.795, -8.444], [-1.264, -8.01, -8.422], [-2.533, -2.928, -8.092], [-3.771, -0.729, -8.028], [-1.272, -0.732, -8.016], [-3.79, -5.102, -8.001], [-3.788, -9.44, -8.018], [-1.244, -9.458, -7.989], [-2.536, -7.266, -7.976], [-5.04, -7.266, -7.991], [-5.05, -2.905, -7.91], [-1.271, -5.082, -7.908], [-3.771, -0.733, -6.44], [-2.527, -2.933, -6.445], [-1.266, -0.737, -6.434], [-3.778, -9.442, -6.437], [-1.246, -9.456, -6.426], [-3.778, -5.095, -6.416], [-5.04, -2.903, -6.388], [-2.517, -7.268, -6.401], [-5.033, -7.259, -6.406], [-1.262, -5.091, -6.376], [-2.518, -0.0, -5.93], [-5.035, -0.006, -5.932], [-1.272, -2.189, -5.921], [-3.772, -2.187, -5.919], [-5.032, -8.719, -5.917], [-2.514, -8.726, -5.917], [-2.522, -4.373, -5.9], [-3.775, -6.54, -5.903], [-1.259, -6.544, -5.894], [-5.035, -4.363, -5.89], [-5.032, -0.004, -4.38], [-5.032, -8.724, -4.37], [-3.768, -2.177, -4.368], [-3.775, -10.902, -4.374], [-2.515, -8.729, -4.367], [-1.264, -2.178, -4.373], [-2.518, -4.356, -4.357], [-3.776, -6.548, -4.358], [-1.257, -6.548, -4.357], [-5.03, -4.36, -4.356], [-5.034, -1.453, -3.862], [-2.514, -1.452, -3.855], [-5.035, -10.178, -3.862], [-1.257, -8.001, -3.855], [-2.513, -10.182, -3.862], [-3.774, -8.001, -3.854], [-5.034, -5.814, -3.851], [-2.518, -5.816, -3.855], [-3.773, -3.632, -3.85], [-1.256, -3.63, -3.855], [-5.036, -1.454, -2.313], [-2.518, -1.454, -2.313], [-5.036, -10.175, -2.313], [-1.259, -7.995, -2.313], [-2.518, -10.175, -2.313], [-3.777, -7.995, -2.313], [-5.036, -5.814, -2.313], [-2.518, -5.814, -2.313], [-3.777, -3.634, -2.313], [-1.259, -3.634, -2.313], [-3.777, -0.727, -1.799], [-1.259, -0.727, -1.799], [-3.777, -9.448, -1.799], [-5.036, -7.268, -1.799], [-1.259, -9.448, -1.799], [-2.518, -7.268, -1.799], [-3.777, -5.088, -1.799], [-1.259, -5.088, -1.799], [-2.518, -2.907, -1.799], [-5.036, -2.907, -1.799], [-3.777, -0.727, -0.257], [-1.259, -0.727, -0.257], [-3.777, -9.448, -0.257], [-5.036, -7.268, -0.257], [-1.259, -9.448, -0.257], [-2.518, -7.268, -0.257], [-3.777, -5.088, -0.257], [-1.259, -5.088, -0.257], [-2.518, -2.907, -0.257], [-5.036, -2.907, -0.257], [-3.777, -10.902, 0.257], [-1.259, -10.902, 0.257], [-2.518, -8.722, 0.257], [-3.777, -6.541, 0.257], [-5.036, -8.722, 0.257], [-1.259, -6.541, 0.257], [-2.518, -4.361, 0.257], [-5.036, -4.361, 0.257], [-1.259, -2.18, 0.257], [-3.777, -2.18, 0.257], [-3.777, -10.902, 1.799], [-1.259, -10.902, 1.799], [-2.518, -8.722, 1.799], [-3.777, -6.541, 1.799], [-5.036, -8.722, 1.799], [-1.259, -6.541, 1.799], [-2.518, -4.361, 1.799], [-5.036, -4.361, 1.799], [-1.259, -2.18, 1.799], [-3.777, -2.18, 1.799], [-2.518, -10.175, 2.313], [-5.036, -10.175, 2.313], [-1.259, -7.995, 2.313], [-2.518, -5.814, 2.313], [-3.777, -7.995, 2.313], [-5.036, -5.814, 2.313], [-1.259, -3.634, 2.313], [-3.777, -3.634, 2.313], [-5.036, -1.454, 2.313], [-2.518, -1.454, 2.313], [-2.517, -10.177, 3.861], [-5.031, -10.175, 3.861], [-1.256, -7.999, 3.863], [-2.516, -5.82, 3.851], [-3.773, -7.994, 3.855], [-5.034, -5.814, 3.853], [-1.257, -3.638, 3.852], [-3.773, -3.636, 3.85], [-5.036, -1.452, 3.853], [-2.519, -1.46, 3.855], [-1.263, -0.731, 4.372], [-2.517, -2.912, 4.365], [-1.26, -5.091, 4.368], [-5.026, -7.267, 4.373], [-3.776, -0.727, 4.368], [-5.032, -2.906, 4.366], [-3.771, -5.092, 4.367], [-2.519, -7.274, 4.38], [-1.257, -9.45, 4.379], [-3.774, -9.446, 4.375], [-1.262, -0.735, 5.919], [-2.517, -2.907, 5.908], [-1.255, -5.097, 5.901], [-5.031, -2.912, 5.906], [-3.775, -0.726, 5.918], [-3.766, -5.086, 5.914], [-5.022, -7.279, 5.925], [-1.258, -9.456, 5.93], [-2.521, -7.28, 5.928], [-3.772, -9.458, 5.927], [-5.028, -4.366, 6.388], [-1.255, -6.558, 6.399], [-3.774, -2.182, 6.414], [-1.257, -2.194, 6.413], [-0.013, -0.005, 6.432], [-2.512, -4.353, 6.423], [-2.52, -8.733, 6.445], [-2.512, -0.012, 6.443], [-5.026, -8.733, 6.44], [-3.766, -6.53, 6.449], [-5.028, -4.368, 7.918], [-1.248, -6.55, 7.922], [-3.762, -2.186, 7.988], [-1.256, -2.189, 7.998], [-0.02, 0.007, 7.996], [-2.516, -0.017, 8.022], [-5.027, -8.719, 8.022], [-2.53, -8.725, 8.032], [-2.509, -4.356, 8.011], [-3.764, -6.526, 8.097], [-5.035, -1.442, 8.43], [-1.263, -7.987, 8.433], [-1.223, -3.659, 8.452], [-5.043, -10.192, 8.464], [-5.069, -5.798, 8.441], [-3.793, -3.65, 8.446], [-2.453, -5.795, 8.466], [-2.505, -1.486, 8.513], [-2.541, -10.181, 8.552], [-3.77, -7.977, 8.543], [-4.934, -2.684, 10.179], [-1.158, -5.343, 10.214], [-5.301, -10.627, 10.449], [-1.15, -8.044, 10.488], [-3.717, -7.736, 10.715], [-2.417, -1.77, 10.798], [-2.795, -10.089, 10.993], [-3.61, -4.696, 11.299], [-1.092, -3.813, 12.415], [-0.19, -1.172, 12.432], [-1.835, -6.55, 12.572], [-5.756, -9.392, 12.774], [-3.257, -8.61, 13.49], [-4.381, -5.992, 13.562], [-2.73, -0.537, 13.442], [-3.573, -3.222, 13.503], [-1.77, -10.559, 14.847], [-1.156, -2.368, 14.772], [-1.994, -5.11, 14.799], [-5.975, -7.773, 14.896], [-3.464, -7.11, 15.906], [-4.459, -4.366, 15.818], [-4.24, -9.803, 15.853], [-3.712, -1.631, 15.865], [-1.795, -9.096, 17.147], [-1.264, -0.922, 17.156], [-1.051, -6.361, 17.188], [-2.044, -3.615, 17.101], [-3.515, -5.614, 18.207], [-4.569, -2.955, 18.11], [-4.352, -8.354, 18.236], [-3.732, -0.163, 18.157], [-1.947, -7.496, 19.506], [-2.792, -10.184, 19.575], [-2.252, -2.113, 19.517], [-1.13, -4.732, 19.443]]}}], "run_times": ["structure search with the learned potential PET-MAD, 5 runs (189 to 256 atoms): 1,301 to 1,937 s each on 16 vCPUs (AMD EPYC).", "r²SCAN relaxation in our DFT code, 4 runs (228 to 256 atoms): 557 to 1,074 s each on 16 vCPUs (AMD EPYC).", "r²SCAN single point in our DFT code (228 atoms): 1,386 s on 16 vCPUs (AMD EPYC).", "r²SCAN single point in our DFT code, 3 runs (228 to 256 atoms): 296 to 484 s each on 16 vCPUs (AMD EPYC, Intel Xeon)."]}